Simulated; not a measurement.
{"formula": "Ag2GaSnS4", "space_group": "I-4", "property": "magnetic ground state among collinear orders", "method": {"name": "r²SCAN", "program": "dft", "known_error": "On metals with no moment on V to Ni or in an f shell in our tests, it told rightly whether a magnet has a net moment or is an antiferromagnet in 4 of 7, gave moments to 7 of 18 that have no magnetic order, and made weak magnets' moments several times too large. Its competing phases and elements may have used any of our builds. Put on one zero, their energies agreed within 0.13 meV per atom in nine of ten, but about one magnetic run in fifty ended in another state."}, "notes": ["The moments are spins alone, and a site's is that within a sphere whose radius is about 0.4 of its atom's shortest bond.", "The values with spin–orbit coupling rest on a further run, with no atom moved and the spins started along c. All the others leave it out.", "The polarisation is averaged over about 0.1 eV."], "caution": "Some of these results are doubtful; see the notes after them.", "values": {"magnetic_order": "ferromagnetic", "kind_of_order_is_decided_in_this_method": false, "net_moment_μB_per_formula_unit": 0.89, "magnetisation_T": 0.054, "site_moments_μB": {"Sn": 0.13, "S": 0.11}, "with_spin_orbit": {"net_spin_moment_μB_per_formula_unit": 0.93}, "without_it_on_the_same_k_points": {"net_spin_moment_μB_per_formula_unit": 0.93}, "list_of_orders": [{"order": "parallel spins", "energy_meV_per_magnetic_atom": 0}, {"order": "no moments", "energy_meV_per_magnetic_atom": 4.4}]}, "structure": {"cell": {"a": 5.821, "c": 11.315}, "sites": [["Ag", "2a", 0, 0, 0], ["Ag", "2c", 0, 0.5, 0.25], ["Ga", "2b", 0, 0, 0.5], ["Sn", "2d", 0, 0.5, 0.75], ["S", "8g", 0.2254, 0.234, 0.3854]], "relaxed_in": "r²SCAN", "starting_structure": "a calculated one from the Alexandria database"}, "ground_state": {"method": "r²SCAN", "program": "dft", "energy_above_hull_meV_per_atom": 95}, "notes_on_the_results": {"notes": ["By their coarse meshes of k-points, the list's energies can be several meV off.", "The magnetic order is undecided, since no order with opposed spins was tried. The values are for parallel spins. DFT often gives a metal weak moments that the real one lacks, so this one's may not be real.", "This is the lowest state found from two collinear starts. The list's distances and energies, per Sn or S atom, are from rougher runs with fewer k-points, on the structure relaxed from parallel spins. With the two compared states relaxed and with the full k-points, the best other state lies 4.4 meV per Sn or S atom higher.", "The majority spin has a gap of 1.23 eV, with the Fermi level within 0.05 eV of its lower edge."]}}